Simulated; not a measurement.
{"formula": "Ca5Cu2In", "space_group": "I4/mcm", "property": "plasma frequency and Fermi velocity", "method": {"name": "r²SCAN", "program": "The DFT code and BoltzTraP2 26.3.1", "known_error": "In our tests on 28 metals, its plasma frequencies missed the measured ones by 13% in the median and were mostly too high, most of all in the magnets Fe and FeSn, at 1.7 and 2.6 times the measured."}, "notes": ["BoltzTraP2 interpolated the bands from 851 irreducible k-points. The sums over the Fermi surface are at 300 K, without spin–orbit coupling. The plasma frequency is Drude's, unscreened. All electrons are taken to have one mean free path λ, which isn't calculated. Correlations that make electrons heavier are left out."], "values": {"plasma_frequency_eV": 2.3, "rms_fermi_velocity_1e5_m_per_s": 3.24, "resistivity_times_mean_free_path_1e-16_ohm_m2": 32.6, "lowest_plasma_frequency_eV": 2.27, "highest_plasma_frequency_eV": 2.34, "resistivity_times_mean_free_path_along_best_axis_1e-16_ohm_m2": 32.1, "resistivity_times_mean_free_path_along_worst_axis_1e-16_ohm_m2": 33.5}, "structure": {"cell": {"a": 7.898, "c": 14.733}, "sites": [["Ca", "4c", 0, 0, 0], ["Ca", "16l", 0.1729, 0.6729, 0.1397], ["Cu", "8h", 0.3913, 0.8913, 0], ["In", "4a", 0, 0, 0.25]], "relaxed_in": "r²SCAN", "starting_structure": "a calculated one from the Alexandria database"}, "ground_state": {"method": "r²SCAN", "program": "dft", "energy_above_hull_meV_per_atom": 6, "magnetic_order": "none"}, "notes_on_the_results": {"notes": ["The plasma frequency is 2.27 eV in the ab plane and 2.34 along c, with a root mean square of 2.30. On their own k-mesh, these sums have 0.55 states per eV and atom at the Fermi level.", "The resistivity times λ is 32.1 × 10⁻¹⁶ Ω m² in the ab plane and 33.5 along c, with a harmonic mean of 32.6."]}, "run_times": {"this_property": ["r²SCAN single point with band energies, 9 runs (16 atoms, 5×5×5 k-mesh): from 7 s (bands at 27 k-points) to 3.1 min (bands at 851 k-points) on 16 vCPUs, summing to 6.1 min.", "BoltzTraP2, band interpolation and Boltzmann transport, 5 runs (16 atoms): from 3 s (11 bands, 27 irreducible k-points) to 10 s (12 bands, 851 irreducible k-points) on 4 vCPUs (AMD EPYC), summing to 22 s.", "Together these used 99 vCPU-minutes."]}}